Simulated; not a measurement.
{"formula": "Sr2NiPd3Sn4", "space_group": "P-4m2", "property": "Bader charges", "method": {"name": "r²SCAN, with Bader's analysis of the density", "program": "our DFT code", "known_error": "In our tests on over 100 crystals, our DFT code's and VASP's mean charges of an element differed by 0.01 e in the median, and by about 0.3 e at most, in perchlorates, where our DFT code's match a calculation with all the electrons."}, "notes": ["Sites are numbered by element in the order of the structure's list, and are given only where an element's atoms differ by 0.05 e or more.", "A Bader charge is not an oxidation state: in a salt it's usually smaller, and in an alloy it also counts how the atoms share the space.", "Our own script averages the atoms' charges, and gives any maximum of the density on a bond between two like atoms of a non-metal or metalloid to those atoms.", "Electrons between the atoms, as in an electride, count as an atom's unless the density has a maximum there.", "The values leave out spin–orbit coupling."], "values": {"mean_charges_e": {"Sr": 1.42, "Ni": -0.42, "Pd": -0.93, "Sn": 0.09}, "charges_of_unlike_sites_e": {"Pd1": -0.82, "Pd2": -0.99, "Sn1": 0.16, "Sn2": 0.17, "Sn3": 0.02}, "mean_basin_volumes_Å3": {"Sr": 19.5, "Ni": 18.2, "Pd": 24.2, "Sn": 24.4}}, "structure": {"cell": {"a": 4.581, "c": 10.838}, "sites": [["Sr", "2g", 0, 0.5, 0.2426], ["Ni", "1a", 0, 0, 0], ["Pd", "1b", 0.5, 0.5, 0], ["Pd", "2g", 0, 0.5, 0.6355], ["Sn", "1c", 0.5, 0.5, 0.5], ["Sn", "1d", 0, 0, 0.5], ["Sn", "2g", 0, 0.5, 0.8841]], "relaxed_in": "r²SCAN", "starting_structure": "a calculated one from the Alexandria database"}, "ground_state": {"method": "r²SCAN", "program": "our DFT code", "energy_above_hull_meV_per_atom": 18, "magnetic_order": "none"}, "run_times": {"this_property": ["Our DFT code, r²SCAN single point with Bader charges (10 atoms, 384 k-points): 50 s on 4 vCPUs (AMD EPYC)."]}}